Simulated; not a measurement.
{"formula": "AgSO3F", "space_group": "P2_1", "property": "point defect", "of": {"defect": "O on F's site", "site": ["F", "2a", 0.2587, 0.1233, 0.5315]}, "method": {"name": "DD-RSH-CAM supercell at one k-point, with the atoms held where r²SCAN left them after a search in PBEsol, and corrected for its size", "program": "VASP 6.6.1, with our DFT code for the band gap and the permittivities, and pydefect 0.10.1 for the correction", "known_error": "This sort of defect wasn't checked systematically, but donors' levels deeper than 0.1 eV were 0.4 eV from measured ones on average, and anion vacancies' 0.2 eV."}, "notes": ["Charges from +1 to −1 were calculated, in a supercell of 72 atoms whose images lie 9.7 Å apart. There, at one mean-value k-point, away from Γ, VASP relaxed eleven defect structures with PBEsol, and then, with r²SCAN, the best at each charge that the defect held. A relaxation stops, often at its first step in the second functional, once it is predicted to gain under 4 meV more in the first or 8 meV in the second, and that gain is counted. One that runs out of steps may have up to 50 meV left. The size correction (after Kumagai and Oba) uses a static permittivity of 5.6 to 6.3 by axis. Of two sites it is on the one that is lowest at a charge of −1, by 0.12 eV in PBEsol. Its other charges were started only there, and on another site its levels may differ.", "Only the nearest neighbours are listed, so longer bonds may be left out.", "In our tests on nine oxides of Zn, Cd or main-group metals, DD-RSH-CAM's gap was always wider than the measured one, by 0.7 eV on average. So this gap may be too wide, and levels may lie nearer one edge or both than is given.", "The remaining notes are on the crystal's structure and ground state.", "r²SCAN puts Cu's and Ag's filled d levels too high, so such a compound's gap is typically 0.8 to 1.5 eV too narrow, and can close."], "caution": "Some of these results are doubtful; see the notes after them.", "values": {"host_band_gap_eV": 7.38, "stable_charges": [0, -1], "further_charges_may_be_stable": true, "transition_levels": [{"charges": "0/-1", "above_valence_band_eV": 2.69, "below_conduction_band_eV": 4.69}]}, "structure": {"cell": {"a": 5.402, "b": 8.205, "c": 7.57, "beta": 94.94}, "sites": [["Ag", "2a", 0.2074, 0, 0.1942], ["Ag", "2a", 0.2076, 0.5253, 0.2227], ["S", "2a", 0.2742, 0.2844, 0.6511], ["S", "2a", 0.3231, 0.7619, 0.8228], ["O", "2a", 0.0593, 0.2676, 0.7523], ["O", "2a", 0.2156, 0.6151, 0.8896], ["O", "2a", 0.2201, 0.9144, 0.8791], ["O", "2a", 0.2632, 0.4164, 0.5261], ["O", "2a", 0.4067, 0.2599, 0.1705], ["O", "2a", 0.488, 0.7646, 0.2457], ["F", "2a", 0.2396, 0.7582, 0.6177], ["F", "2a", 0.2587, 0.1233, 0.5315]], "relaxed_in": "r²SCAN", "starting_structure": "a calculated one from the Materials Project"}, "ground_state": {"method": "r²SCAN", "program": "our DFT code", "energy_above_hull_meV_per_atom": 0, "magnetic_order": "none"}, "notes_on_the_results": {"notes": ["VASP then ran DD-RSH-CAM on three of the defect's structures and on the perfect cell, with the atoms held. Those are the states that were stable in r²SCAN or might become so, and the hybrid hasn't tested any other charge. The valence-band top is the perfect cell's highest level, moved by r²SCAN's step from its k-point to the true top, and the gap of 7.4 eV is DD-RSH-CAM's by our DFT code. DD-RSH-CAM's share of exact exchange falls from 100% at short range to 38% at long range, which is the inverse of the crystal's electronic permittivity, and is half way between at 0.3 Å.", "As the Fermi level rises through the gap, the defect's charge goes from 0 to −1. (0/−1) lies 2.69 eV above the valence-band top and 4.69 eV below the conduction-band bottom. No positive state was found to be stable in the gap (but no starting structure put a second hole into the first one's distortion).", "Counting from the valence-band top, the study from r²SCAN's energies, in HSE06's gap of 4.4 eV, has (0/−1) at 1.98 eV. That puts (0/−1) 2.41 eV below HSE06's conduction-band bottom. That study's energy at a charge of 0 isn't plain r²SCAN's, whose self-interaction tends to spread a carrier. The trapped hole's energy is taken from its orbital, as calculated in the same structure without that carrier.", "At a charge of −1, it has 1 S at 1.47 Å, where F had 1 S at 1.60 Å. At a charge of 0, with one unpaired electron and 61% of the atoms' spin on one Ag, it has 1 S at 1.45 Å, where F had 1 S at 1.60 Å.", "At a charge of 0, DD-RSH-CAM leaves a force of 2.5 eV/Å, net of any in the perfect cell, on an atom, so that state might gain up to some tenths of an eV by relaxing. With self-interaction taken out, the study in r²SCAN traps a hole 1.98 eV from the valence-band top, at a charge of 0. Methods can differ by half an eV or more on such a carrier, even on one structure.", "At a charge of +1 at least one starting structure didn't settle, or rearranged the whole cell, and is left out."]}, "run_times": {"this_property": ["Our DFT code, r²SCAN DFPT permittivity and Born charges with their ground state (24 atoms, 36 k-points, further k-points of its own for the field's response): 67 s on 16 vCPUs (Intel Xeon).", "Our DFT code, RPA@r²SCAN dielectric matrix at one q-point with its ground state (24 atoms, 2 k-points, 1,395 empty bands, 150 eV screening cutoff): 27 s on 16 vCPUs (AMD EPYC).", "Our DFT code, DD-RSH-CAM single point (24 atoms, 36 k-points): 2.6 min on 16 vCPUs (Intel Xeon).", "Our DFT code, DD-RSH-CAM's screened stand-in single point with band energies (24 atoms, 36 k-points, bands at 1 k-point): 4.6 min on 16 vCPUs (Intel Xeon).", "Our DFT code, r²SCAN single point (24 atoms, 36 k-points): 24 s on 4 vCPUs (Intel Xeon 6975P-C).", "Our DFT code, HSE06 single point with band energies (24 atoms, 36 k-points, bands at 1 k-point): 2.5 min on 16 vCPUs (AMD EPYC).", "Our DFT code, r²SCAN single point with band energies (24 atoms, 60 k-points, bands at 4 k-points): 18 s on 4 vCPUs (AMD EPYC 9R45).", "Our DFT code, r²SCAN DFPT Γ-point phonons, permittivity and Born charges with their ground state (24 atoms, 36 k-points, further k-points of its own for the field's response): 7 s on one H100 GPU.", "pydefect, finite-size charge corrections, 21 runs: 2 to 4 s each on 4 vCPUs, summing to 64 s.", "Its runs, timed or not, include those on the perfect crystal, and the semilocal search for the defect's structures."]}}